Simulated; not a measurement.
{"material": "amorphous As₅₀Sn₁₀Sb₇Te₃₃", "nominal_atomic_percent": {"As": 50.0, "Sb": 7.0, "Sn": 10.0, "Te": 33.0}, "how_its_cells_were_made": "A learned potential (a NEP) cooled 6 melts of about 100 atoms (starting temperature 1200 K) at 0.7 K/ps, under 0.3 GPa, and another, PET-MAD, annealed them. VASP, in r²SCAN+rVV10 without spin, then relaxed each glass's atoms and volume at 0 K. The melts were cooled under a load, which was chosen to bring six trial glasses near their measured densities. So fast a quench leaves more disorder than a real glass has, and the composition may really crystallise or unmix.", "cell": "Number 1 of 6. One cell's values scatter about the glass's.", "atoms_in_the_cell": {"As": 49, "Sb": 7, "Sn": 10, "Te": 32}, "structure": {"method": "A learned potential's quench, last relaxed in r²SCAN+rVV10 by our DFT code.", "cubic_cell_side_angstrom": 14.342, "positions_angstrom": {"As": [[6.02, 6.07, 9.46], [0.05, 13.92, 3.4], [1.31, 9.62, 10.18], [1.9, 9.36, 6.11], [8.02, 7.04, 10.58], [9.12, 8.03, 8.56], [12.69, 6.92, 10.24], [13.1, 2.11, 0.48], [10.93, 8.73, 10.12], [9.64, 2.48, 13.71], [12.25, 10.07, 8.5], [10.43, 0.64, 12.22], [7.61, 5.62, 13.94], [7.87, 4.38, 1.73], [1.53, 13.03, 10.36], [3.46, 9.82, 4.26], [13.2, 3.66, 10.17], [12.46, 12.16, 9.81], [5.44, 1.69, 5.6], [8.09, 3.79, 12.28], [2.66, 8.21, 2.61], [9.27, 4.11, 8.72], [8.37, 9.21, 4.5], [0.25, 8.28, 2.04], [6.6, 9.84, 6.17], [6.36, 11.97, 4.86], [1.52, 0.06, 13.66], [1.79, 1.06, 9.74], [3.94, 0.94, 7.52], [9.79, 6.8, 13.87], [0.12, 8.03, 8.81], [8.54, 11.59, 3.73], [9.63, 5.19, 10.91], [5.17, 8.16, 5.01], [14.12, 10.62, 1.42], [14.26, 10.67, 5.25], [3.84, 9.69, 1.02], [0.73, 2.27, 13.07], [2.18, 1.2, 1.41], [6.63, 8.24, 2.95], [3.74, 3.33, 8.31], [5.15, 14.26, 9.55], [0.17, 12.33, 8.4], [1.01, 11.66, 3.29], [12.58, 13.68, 5.09], [5.22, 2.87, 10.21], [7.97, 6.17, 3.44], [3.78, 1.15, 11.26], [14.01, 1.43, 11.02]], "Sb": [[13.15, 8.42, 4.3], [10.81, 1.72, 2.45], [2.0, 6.06, 8.4], [2.09, 0.24, 5.18], [9.93, 12.78, 8.44], [4.85, 5.01, 11.75], [3.77, 11.97, 9.37]], "Sn": [[6.97, 13.47, 12.02], [10.23, 6.91, 2.15], [13.7, 10.7, 11.95], [3.38, 5.47, 3.65], [14.21, 3.86, 2.21], [10.41, 10.73, 12.43], [6.61, 0.28, 2.37], [6.1, 9.36, 11.74], [3.73, 3.0, 14.27], [1.85, 8.02, 12.27]], "Te": [[4.63, 8.26, 9.31], [7.17, 13.1, 7.16], [11.88, 5.05, 3.43], [8.41, 11.09, 10.22], [3.75, 13.82, 2.56], [13.41, 13.44, 14.22], [6.92, 11.69, 1.66], [11.99, 1.89, 5.01], [3.32, 12.2, 6.55], [11.34, 13.34, 2.36], [9.25, 13.13, 13.83], [4.51, 7.74, 13.71], [4.72, 11.78, 12.6], [6.32, 1.18, 13.94], [1.52, 3.15, 4.37], [14.13, 0.33, 7.27], [8.6, 9.15, 14.07], [2.07, 5.27, 11.28], [5.34, 4.2, 6.37], [1.26, 6.78, 5.51], [7.95, 1.23, 6.28], [5.48, 3.47, 2.34], [14.31, 4.1, 7.84], [8.59, 0.86, 10.37], [10.42, 6.05, 7.37], [11.19, 9.55, 2.45], [1.78, 10.75, 13.99], [10.54, 10.69, 6.58], [11.27, 2.41, 8.84], [11.8, 4.0, 13.5], [13.29, 7.64, 12.72], [1.88, 5.3, 0.91]]}}, "density": {"method": "The volume that VASP's r²SCAN+rVV10 gave after the learned potential's quench.", "known_error": "It was about 4% under the measured density in 32 chalcogenide glasses and films.", "g_per_cm3": 5.51}, "thermal_conductivity": {"method": "Calculated by the harmonic theory of Allen and Feldman, in r²SCAN+rVV10 without spin, by our plane-wave PAW DFT code. That relaxed the cell's atoms again at its volume, to 0.003 eV/Å, and found its force constants by perturbation theory, at 300 eV and Γ. They were interpolated to 4×4×4 wavevectors. The long-ranged forces of the Born charges are left out in this cell, where the filled and empty levels at that k-point, which may be a defect's, lie within 0.5 eV, and the levels there are smeared by 0.05 eV. A mode's diffusivity sums its couplings to the others by the heat flux, and we gave that sum's delta function a Gaussian's standard deviation of 0.35 meV, which is four spacings of the lower half of the modes. The modes have Bose–Einstein statistics, and the structure is frozen at every temperature. Anharmonicity, the long free paths of sound waves, any electrons' heat and a film's interfaces are left out.", "known_error": "It usually reads low, and it failed its check on changes. For about 35 chalcogenide glasses and films at room temperature, it gave a median of about 0.75 of the measured value, and 0.6 to 1.15 for eight in ten. Most bulk selenides read about 0.7, as did Ge₂Sb₂Te₅, the best-measured film, while one laboratory's films and two Te-rich glasses mostly read high. It followed the changes among bulk Ge–Ga–Se glasses, but among like tellurides it did worse than assuming none. Other temperatures are unchecked, and many such glasses soften or crystallise below 600 K.", "at_300_k_w_per_m_k": 0.148, "along_x_y_and_z_at_300_k_w_per_m_k": [0.148, 0.163, 0.133], "by_temperature_w_per_m_k": {"100 K": 0.137, "150 K": 0.143, "200 K": 0.146, "250 K": 0.147, "300 K": 0.148, "400 K": 0.148, "500 K": 0.149, "600 K": 0.149}}, "run_times": ["r²SCAN+rVV10 relaxation, perturbation theory and Allen–Feldman sums in our DFT code (98 atoms): 910 s on 16 vCPUs (AMD EPYC)."]}